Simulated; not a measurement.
{"formula": "SrHfO3", "space_group": "R-3", "property": "band gap", "method": {"name": "HSE06, without phonons or spin–orbit coupling, but for the values that name the coupling", "program": "dft"}, "notes": ["HSE06's band edges were sought on its k-mesh, at points where the ground state's bands lie at or near their edges, and where its own levels pointed to a narrower gap. So a place that symmetry doesn't fix is usually taken from those bands, and is only rough.", "The change that spin–orbit coupling makes to the gap is from HSE06 made self-consistent with it.", "Coordinates of k are in the reciprocal axes of the conventional cell."], "caution": "The crystal's structure or ground state is in some doubt; see the notes after the results.", "structure": {"cell": {"a": 5.648, "c": 16.065}, "sites": [["Sr", "6c", 0, 0, 0.134], ["Hf", "6c", 0, 0, 0.3456], ["O", "18f", 0.0153, 0.4059, 0.9264]], "relaxed_in": "r²SCAN", "starting_structure": "a calculated one from the Open Quantum Materials Database"}, "values": {"band_gap_eV": 6.19, "gap_type": "indirect", "valence_top_at": "near k = (0, 0.4, 0.63)", "conduction_bottom_at": "Γ", "least_direct_gap_eV": 6.25, "least_direct_gap_at": "Γ", "band_gap_with_spin_orbit_eV": 6.17, "least_direct_gap_with_spin_orbit_eV": 6.24}, "measured": ["Measured on SrHfO3 (cubic perovskite, Pm-3m): band gap 6.1 eV.", "Measured on SrHfO3 (Pnma): band gap 6.1 eV (film, spectroscopic ellipsometry)."], "ground_state": {"method": "r²SCAN", "program": "dft", "energy_above_hull_meV_per_atom": 86, "band_gap_eV": 5.22, "band_gap_with_spin_orbit_eV": 5.21, "magnetic_order": "none"}, "notes_on_the_results": {"notes": ["The remaining notes are on the crystal's structure and ground state.", "The crystal lies 86 meV per atom above another structure of this formula, one from the Materials Project in space group Pnma."], "on_the_method": {"known_error": "In our tests on 19 crystals other than halides to which it gave over 6 eV, HSE06 missed the measured gap, mostly an edge of absorption, by 0.65 eV on average, and was usually too narrow."}}, "run_times": {"this_property": ["HSE06 single point with band energies, 2 runs (10 atoms): 9 s (25 k-points, bands at 1 k-point) and 16 s (50 k-points, bands at 3 k-points) on 16 vCPUs (AMD EPYC).", "HSE06+SOC single point with band energies (10 atoms, 25 k-points, bands at 1 k-point): 39 s on 16 vCPUs (AMD EPYC).", "Together these used 17 vCPU-minutes."]}}